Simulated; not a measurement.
{"formula": "CeO2", "space_group": "Fm-3m", "property": "point defect", "of": {"defect": "Y on Ce's site"}, "method": {"name": "DD-RSH-CAM supercell at one k-point, with the atoms relaxed from where r²SCAN left them after a search in PBEsol, and corrected for its size, with r²SCAN's changes of energy in a larger supercell of 117 atoms", "program": "VASP 6.6.1, with our DFT code for the band gap and the permittivities, and pydefect 0.10.1 for the correction", "known_error": "Four deep acceptors' levels were 0.4 to 1.2 eV deeper than measured; those tests had no larger supercell and no relaxation in the hybrid."}, "notes": ["This Y has no valence electron left to give once the defect's charge is −1, so at +1 the further holes are on the host's atoms, some of which may have formed a new bond. Only the nearest neighbours are listed, so longer bonds may be left out.", "The remaining notes are on the crystal's structure and ground state.", "The gap in r²SCAN is typically 20 to 30% too narrow, by our tests."], "caution": "Some of these results are doubtful; see the notes after them.", "values": {"host_band_gap_eV": 4.95, "stable_charges": [2, 1, -1], "further_charges_may_be_stable": true, "transition_levels": [{"charges": "+2/+1", "above_valence_band_eV": 1.51, "below_conduction_band_eV": 3.44}, {"charges": "+1/-1", "above_valence_band_eV": 1.63, "below_conduction_band_eV": 3.32}]}, "structure": {"cell": {"a": 5.438}, "sites": [["Ce", "4a", 0, 0, 0], ["O", "8c", 0.25, 0.25, 0.25]], "relaxed_in": "r²SCAN", "starting_structure": "a measured one from the Crystallography Open Database"}, "ground_state": {"method": "r²SCAN", "program": "our DFT code", "energy_above_hull_meV_per_atom": 0, "magnetic_order": "none"}, "notes_on_the_results": {"notes": ["Charges from +3 to −1 were calculated, in a supercell of 60 atoms whose images lie 10.2 Å apart. There, at one mean-value k-point, away from Γ, VASP relaxed 13 defect structures with PBEsol, and then, with r²SCAN, the best at each charge that the defect held. A relaxation stops, often at its first step in the second functional, once it is predicted to gain under 4 meV more in the first or 8 meV in the second, and that gain is counted. One that runs out of steps may have up to 50 meV left. The size correction (after Kumagai and Oba) uses a static permittivity of 29.", "VASP then relaxed the perfect cell and six of the defect's structures in DD-RSH-CAM, on the same lattice. The perfect cell's atoms hardly moved. The valence-band top is the perfect cell's highest level, moved by r²SCAN's step from its k-point to the true top, and the gap of 4.9 eV is DD-RSH-CAM's by our DFT code. DD-RSH-CAM's share of exact exchange falls from 100% at short range to 14% at long range, which is the inverse of the crystal's electronic permittivity, and is half way between at 0.3 Å. Where a band edge is made of f levels, DD-RSH-CAM's gap can be far too wide. In our tests of CeO₂ and ThO₂, whose f shells are empty, it is 5.0 and 7.3 eV, where HSE06 gives 3.6 and 6.1.", "With r²SCAN, VASP also relaxed the states that are stable or nearly so in a larger supercell, of 117 atoms whose images lie 12.8 Å apart, and corrected them likewise. That changed their energies by +0.09 eV at +2, +0.04 eV at +1, −0.13 eV at 0 and +0.02 eV at −1. DD-RSH-CAM wasn't run in that cell, and its energies at those charges are given the same changes.", "As the Fermi level rises through the gap, the defect's charge goes from +2 to +1, then −1. (+2/+1) lies 1.51 eV above the valence-band top and 3.44 eV below the conduction-band bottom. (+1/−1) lies 1.63 eV above the valence-band top and 3.32 eV below the conduction-band bottom. It takes more than one electron at once (negative U), and there the charge 0 lies 0.37 eV higher.", "Counting from the valence-band top, the study from r²SCAN's energies, in HSE06's gap of 3.5 eV, has (+2/+1) at 0.84 eV; (+1/−1) at 0.89 eV. That puts (+2/+1) 2.67 eV and (+1/−1) 2.62 eV below HSE06's conduction-band bottom.", "At a charge of −1, it has 8 O at 2.38 Å, where Ce had 8 O at 2.35 Å. At a charge of +1, it has 8 O at 2.25 to 2.41 Å, where Ce had 8 O at 2.35 Å, and lies 0.3 Å off the site. At a charge of +2, with one unpaired electron and 87% of the atoms' spin on two O, it has 8 O at 2.19 to 2.41 Å, where Ce had 8 O at 2.35 Å, and lies 0.4 Å off the site, and 2 O atoms have moved 0.7 Å off their sites.", "At a charge of +3 the run of a structure that isn't among the stable ones in r²SCAN didn't finish soundly, and is left out.", "The defect's own relaxation in DD-RSH-CAM gained 0.18 eV at +2, 0.08 eV at +1, 0.73 eV at 0 and 0.02 eV at −1.", "The following capture's numbers are only for information, and aren't settled, since one of its two states isn't counted as stable. At a charge of 0 the defect can capture an electron from the conduction-band bottom, which frees 3.69 eV. The atoms then move, by 3.2 amu^½ Å in mass-weighted distance, and give 1.48 eV to phonons, so the emission peaks at 2.21 eV. Of that relaxation, 0.27 eV is the correction for the cell's size, mostly for the ions' polarisation beyond it. The motion and its forces are only those within the cell. By the forces that set off that motion, the phonons' mean energy is 48 meV, and so the Huang–Rhys factor is 31. That makes the band 0.62 eV wide at half its height in the cold, and 0.73 eV at 300 K. The two states' parabolas cross 0.82 eV up, which is the classical barrier to capture without light. Any error in DD-RSH-CAM's gap passes into these energies. This capture is at the level (0/−1), 1.26 eV above the valence-band top and 3.69 eV below the conduction-band bottom. That isn't among the levels above, since the state at a charge of 0 misses being stable by 0.37 eV where it comes nearest. In that state, with one unpaired electron and 86% of the atoms' spin on two O, it has 8 O at 2.30 to 2.41 Å, where Ce had 8 O at 2.35 Å.", "Much of the conduction-band bottom lies on Ce, whose 4f levels r²SCAN misplaces, so the defect's levels are less sure than usual."]}, "run_times": {"this_property": ["Our DFT code, r²SCAN DFPT permittivity and Born charges with their ground state (3 atoms, 7×7×7 k-mesh, 8×8×8 k-mesh for the field's response in a reduced basis, 12×12×12 k-mesh for the sum of the electric susceptibility): 22 s on 4 vCPUs (AMD EPYC).", "Our DFT code, RPA@r²SCAN dielectric matrix at one q-point with its ground state (3 atoms, 2×2×2 k-mesh, 361 empty bands, 150 eV screening cutoff): 4 s on 4 vCPUs (Intel Xeon).", "Our DFT code, DD-RSH-CAM single point (3 atoms, 6×6×6 k-mesh): 6 s on 16 vCPUs (AMD EPYC).", "Our DFT code, DD-RSH-CAM's screened stand-in single point with band energies (3 atoms, 6×6×6 k-mesh, bands at 4 k-points): 14 s on 16 vCPUs (AMD EPYC).", "Our DFT code, r²SCAN single point (3 atoms, 6×6×6 k-mesh): 2 s on 4 vCPUs (AMD EPYC).", "Our DFT code, HSE06 single point with band energies (3 atoms, 6×6×6 k-mesh, bands at 4 k-points): 15 s on 16 vCPUs (AMD EPYC).", "Our DFT code, r²SCAN single point with band energies (3 atoms, 432 k-points, bands at 4 k-points): 3 s on 4 vCPUs (AMD EPYC).", "Our DFT code, r²SCAN DFPT Γ-point phonons, permittivity and Born charges with their ground state (3 atoms, 7×7×7 k-mesh, 8×8×8 k-mesh for the field's response in a reduced basis, 12×12×12 k-mesh for the sum of the electric susceptibility): 41 s on 4 vCPUs (AMD EPYC).", "pydefect, finite-size charge corrections, 26 runs: 2 to 3 s each on 4 vCPUs, summing to 58 s.", "Its runs, timed or not, include those on the perfect crystal, and the semilocal search for the defect's structures."]}}